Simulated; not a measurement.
{"property": "binding of a point defect to a dislocation", "host": "InP", "host_structure": "zinc-blende", "dislocation": "90° Shockley partial", "burgers_vector": "1/6⟨112⟩, 2.41 Å long", "line": "⟨110⟩", "glide_plane": "{111}", "core": "In core", "form": "glide set, with the double-period reconstruction", "defect": "As in place of P", "series": ["Substitutes for P, and its vacancy, at the 90° Shockley partial (In core; double period) in InP, by defect", "As in place of P at the dislocations of InP, by dislocation"], "definition": "The defect's energy in the perfect crystal less that at its best place found at the core, each over the same cell without it, so that a positive value means attraction. The defect is defined by the atoms added and removed, and may take any shape. The main value has the Fermi level 64% of the way up each method's own gap, which is about as near to the middle as the clean cores stay neutral in HSE06, and on each side the charge that HSE06 makes stable there, among those found. The cores' own bands keep their filling.", "cell": "A periodic cell of 576 atoms, 16.7 Å long along the line, has two straight dislocations of opposite sign, joined by a ribbon of intrinsic stacking fault. Each lies 20 Å from the nearest other, and the cell was strained to cancel its mean stress, except along the line. The two cores are chemically unlike, and can carry opposite charges, which shifts each one's electrostatic potential. One dislocation takes the defect.", "method": "Plane-wave PAW DFT in our DFT code, at 0 K, with no vibrations or spin–orbit coupling. Every run has a cutoff of 330 eV (the middle of its fade, and below the program's default for many elements) and Gaussian smearing of 0.01 eV. r²SCAN relaxed the structures, at its own lattice. The values in HSE06 and a dielectric-dependent r²SCAN hybrid (10.3% exact exchange, which is 1/ε∞ in r²SCAN) are single points on those. Each supercell's energy follows our DFT code's search for lower electronic states, magnetic ones included. The reference is a perfect supercell of 576 atoms with the same length along the line. Forces are under 0.02 eV/Å, at the k-point (¼, ¼, ¼). Charged cells have Kumagai and Oba's correction, with r²SCAN's static permittivity (a mean of 12.7), and the two cells are aligned by the potential at the atoms farthest from the cores. A charge counts only where our own test finds its carriers bound to the defect, and not spread through the cell or along a core. A carrier that only a hybrid's own relaxation would trap is missed.", "search": "At the core the learned potential PET-MAD made 66 relaxations, from unlike sites and from random leaps. At each charge of the main search another learned potential relaxed 46 starts. DFT relaxed 23 structures: the lowest of those and some sites picked for their strain or bonding, and at other charges its own lowest and some with a bond opened. The perfect crystal was searched likewise, with 3 in DFT.", "known_errors": "This kind of calculation missed its small check against measurements. In Si, r²SCAN binds neutral O 44% and neutral B 90% more strongly than measured, and neutral Au 53% more weakly, though measurements average over sites. A weaker check of sites, mostly against images of nitride alloys, passed with 9 of 10: in eight cases in GaN, AlN and diamond (four from one experiment) r²SCAN puts the solute on the observed side of the core, as its size alone would, and in GaN it picks the dislocation that gathers more Al, but not the one that gathers more Mg. Binding energies in other hosts, and the charge levels, are unchecked. In 15 repeats, a cell with 1.8 times the atoms changed r²SCAN's binding by 0.025 eV (3%) on average, and by up to 0.08 eV (20%) for a charged dopant in GaAs. In 5, a longer line changed it by 0.016 eV (1%) on average. In 29 random cases, two searches from different seeds, one twice as wide and neither with exchanges of atoms, gave main values within 0.05 eV in 25. For a vacancy and an interstitial in SiC they differed by 0.6 and 0.7 eV (19 and 66%). In 6 cases the energy at some charge differed by over 0.1 eV, so the other charges and the levels are less sure. On 67 bindings in 14 semiconductors, r²SCAN in VASP differed by 0.024 eV (2%) on average, and at most by 0.18 eV (43%), for Cu in InP. That leaves out five in which VASP ended in another spin state, and those in which it gave no value. In 58 tests of r²SCAN, PBEsol and RPBE on small cells, these settings gave forces within 0.5% of those at 600 eV with the default cores.", "charge": {"at_the_core": 0, "in_the_perfect_crystal": 0}, "binding_energy_eV": {"r²SCAN": 0.17, "HSE06": 0.18, "dielectric-dependent r²SCAN hybrid": 0.17}, "agreement": "All find attraction. They span 0.01 eV, or 6% of their mean size.", "by_charge": {"+3": {"r²SCAN at the core": "4 In at 2.58–2.78 Å, 1.0 μB, but not stable while the clean core is neutral, so the core itself may hold these carriers", "r²SCAN in the perfect crystal": "not calculated"}, "+2": {"r²SCAN at the core": "4 In at 2.59–2.79 Å, 0.0 μB, but not stable while the clean core is neutral, so the core itself may hold these carriers", "r²SCAN in the perfect crystal": "leaves holes in a band"}, "0": {"r²SCAN at the core": "4 In at 2.66–2.75 Å, 0.0 μB", "r²SCAN in the perfect crystal": "4 In at 2.62 Å, 0.0 μB", "binding_eV": {"r²SCAN": 0.17, "HSE06": 0.18}}, "−2": {"r²SCAN at the core": "changes the other dislocation's bonds, probably by passing carriers to it", "r²SCAN in the perfect crystal": "leaves electrons in a band"}}, "charge_levels": {"about": "Transitions between the charges that count, in eV above the perfect crystal's valence edge, so with no shallow, hydrogen-like ones. HSE06 has only the charges that r²SCAN makes stable in or near its gap, at the core or in the crystal. The core's are given only within the window in which the clean core stays neutral, as judged by the clean array's bands and by opening a bond to trap two carriers.", "r²SCAN": {"crystal's_gap": 1.03, "in_the_perfect_crystal": "none found", "window": [0.54, 1.03], "at_the_core": "none found", "binding_eV_with_the_Fermi_level_at_the_window's_ends": [0.18, 0.17]}, "HSE06": {"crystal's_gap": 1.36, "in_the_perfect_crystal": "none found", "window": [0.82, 1.35], "at_the_core": "none found", "binding_eV_with_the_Fermi_level_at_the_window's_ends": [0.18, 0.18]}}, "by_place": {"about": "r²SCAN's binding at each unlike place that it relaxed, with the charge 0 there and in the perfect crystal.", "columns": ["x from the core's middle (Å)", "y", "the clean site's volume (% over the crystal's)", "nearest atoms", "binding (eV)"], "rows": [[-2.6, -3.2, 7.4, "4 In at 2.66–2.75 Å", 0.17], [1.0, -3.3, 4.0, "4 In at 2.63–2.71 Å", 0.12], [1.0, -3.3, 5.1, "4 In at 2.64–2.70 Å", 0.11], [0.6, 0.0, 0.6, "4 In at 2.60–2.68 Å", 0.01], [-11.2, -10.3, 0.1, "4 In at 2.62 Å", 0.0, "between the dislocations"], [-4.8, 0.0, -2.9, "4 In at 2.58–2.65 Å", -0.05], [-1.0, 0.0, 0.6, "4 In at 2.62–2.70 Å", -0.1]]}, "structures_in_r²SCAN": {"about": "Of the main states. Atoms are given in Å from the guest, with z along the line, and at the core y normal to {111}. The crystal's nearest neighbours are 2.56 Å apart. A Löwdin charge depends on its basis, and suits only a comparison of the two places.", "clean_core": {"period_ang": 8.35, "in_8.35_ang_of_line": {"rings_of_3_4_5_or_7_atoms": {"5": 4, "7": 8}, "atoms_without_their_four_usual_neighbours": {"In bonded to 1 In and 3 P": 4}}, "shortest_and_longest_bonds_ang": {"In–P": [2.5, 2.69], "In–In": [2.79, 2.79]}, "least_and_greatest_bond_angle_deg": [94, 139]}, "at_the_core": {"ang_from_the_core's_middle": 4.2, "side": "away from the extra half-plane (stretched)", "clean_site's_Voronoi_volume_percent_over_the_crystal's": 7.4, "clean_site's_neighbours": {"In": 4}, "electron's_potential_energy_at_the_clean_site_over_the_far_atoms'_eV": -0.09, "nearest_atoms": "4 In at 2.66–2.75 Å", "ang_off_its_site": 0.02, "host_atoms_that_moved_over_0.3_bonds": 0, "Lowdin_charge_e": -0.26, "moment_added_to_the_cell_muB": 0.0, "atoms": ["As 0.00 0.00 0.00", "In -1.47 0.71 -2.11", "In -0.05 -2.67 -0.01", "In -1.50 0.71 2.11", "In 2.64 0.75 -0.12", "P -0.23 -0.20 4.18", "P -0.23 -0.20 -4.20", "P -1.86 3.25 -1.96", "P 3.68 -0.10 2.08", "In -0.73 4.19 0.18", "P 1.16 -3.58 2.08", "P 1.16 -3.57 -2.11", "P 3.69 -0.10 -2.29", "P -2.48 -3.59 0.00", "P -2.10 3.20 2.12", "P -3.88 -0.20 -2.10", "P -3.90 -0.23 2.07", "P 3.26 3.22 -0.35"]}, "in_the_perfect_crystal": {"nearest_atoms": "4 In at 2.62 Å", "ang_off_its_site": 0.0, "host_atoms_that_moved_over_0.3_bonds": 0, "Lowdin_charge_e": -0.26, "moment_added_to_the_cell_muB": 0.0, "relaxation_volume_from_the_cell's_pressure_ang3": 5.1, "atoms": ["As 0.00 0.00 0.00", "In -1.24 0.87 -2.14", "In -1.24 0.87 2.14", "In 0.00 -2.62 0.00", "In 2.47 0.88 0.00", "P 0.00 0.00 4.19", "P 0.00 0.00 -4.19", "P 3.63 0.00 2.10", "P 1.21 -3.43 2.10", "P 3.63 0.00 -2.10", "P 1.21 -3.43 -2.10", "P 2.42 3.43 0.00", "P -1.21 3.43 2.10", "P -2.43 -3.42 0.00", "P -1.21 3.43 -2.10", "P -3.64 0.00 2.10", "P -3.64 0.00 -2.10"]}}, "run_times": ["r²SCAN relaxation of the host alone in the dipole's cell, with a search for lower electronic states, in our DFT code (576 atoms): 53 s on one H100.", "a search of a defect's sites and shapes, with the learned potential PET-MAD, 2 runs (576 atoms): 172 to 174 s each on 16 vCPUs (AMD EPYC).", "r²SCAN relaxation of the defect in the dipole's cell, with a search for lower electronic states, in our DFT code, 4 runs (576 atoms): 52 to 178 s each on one H100.", "r²SCAN relaxation of the defect in the dipole's cell, with a search for lower electronic states, in our DFT code, 19 runs (576 atoms): 51 to 475 s each on one H200.", "relaxations with a learned potential, and not DFT, 7 runs (576 atoms): 4 to 12 s each on one shared H100.", "r²SCAN relaxation of the host after the guest has left, in the dipole's cell, with a search for lower electronic states, in our DFT code, 2 runs (576 atoms): 68 to 80 s each on one H200.", "HSE06 single point of the defect in the dipole's cell, with a search for lower electronic states, in our DFT code (576 atoms): 133 s on one H100.", "HSE06 single point of the host alone in the dipole's cell, with a search for lower electronic states, in our DFT code (576 atoms): 114 s on one H100.", "HSE06 single point of the defect in the dipole's cell, with a search for lower electronic states, in our DFT code, 2 runs (576 atoms): 122 to 128 s each on one H200.", "r²SCAN relaxation of carriers that the clean core traps, in the dipole's cell, with a search for lower electronic states, in our DFT code (576 atoms): 54 s on one H100.", "HSE06 single point of carriers that the clean core traps, in the dipole's cell, with a search for lower electronic states, in our DFT code (576 atoms): 113 s on one H200.", "r²SCAN relaxation of carriers that the clean core traps, in the dipole's cell, with a search for lower electronic states, in our DFT code (576 atoms): 85 s on one H200.", "dielectric-dependent r²SCAN hybrid single point of the defect in the dipole's cell, with a search for lower electronic states, in our DFT code (576 atoms): 161 s on one H200.", "dielectric-dependent r²SCAN hybrid single point of the host alone in the dipole's cell, with a search for lower electronic states, in our DFT code (576 atoms): 139 s on one H200.", "r²SCAN relaxation of the host alone in the perfect supercell, with a search for lower electronic states, in our DFT code (576 atoms): 46 s on one H100.", "r²SCAN relaxation of the defect in the perfect supercell, with a search for lower electronic states, in our DFT code, 3 runs (576 atoms): 51 to 70 s each on one H200.", "HSE06 single point of the defect in the perfect supercell, with a search for lower electronic states, in our DFT code (576 atoms): 125 s on one H200.", "HSE06 single point of the host alone in the perfect supercell, with a search for lower electronic states, in our DFT code (576 atoms): 111 s on one H200.", "dielectric-dependent r²SCAN hybrid single point of the defect in the perfect supercell, with a search for lower electronic states, in our DFT code (576 atoms): 171 s on one H200.", "dielectric-dependent r²SCAN hybrid single point of the host alone in the perfect supercell, with a search for lower electronic states, in our DFT code (576 atoms): 148 s on one H200."]}